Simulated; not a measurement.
{"formula": "Mg8B5N10I", "space_group": "Imma", "property": "doping limits", "method": {"name": "r²SCAN supercells of the charged native defects, at one k-point, corrected for their size, and set against HSE06's band edges", "program": "VASP 6.6.1, with our DFT code for the band edges and the permittivity, and pydefect 0.10.1 for the correction", "known_error": "Where two crystals' limits differed by 0.75 eV or more, the one with the lower value had reached the higher measured carrier density in 26 of 26 p-type pairs, mostly against three oxides, and 36 of 47 n-type ones, and in wide gaps the limits can be too hopeful by 0.7 eV or more."}, "notes": ["The limits are from vacancies of Mg, B, N and I; the vacancy of a whole BN₂ ion; interstitial Mg, B, N and I; the antisites N on Mg, N on B, I on N, I on Mg, I on B, Mg on N, Mg on I, B on I, B on Mg, N on I, Mg on B and B on N. Of the sites of Mg, only three were calculated. Net charges are in brackets, with any spin. With its electrons paired, each is taken at its usual charges, or, if it has none, at growing charges of both signs, up to one that is too great for it, and beyond 4 only as far as its ions' full charges lead. Unpaired electrons are tried where one of those states has a level for them. A listed state needn't be the defect's stable one anywhere in the gap, and at a high charge may include carriers that the host traps beside it. No molecular ion was calculated as an interstitial. The supercell has 96 atoms, and its images lie 9.9 Å apart. There, at one mean-value k-point, away from Γ, VASP relaxed 220 defect structures with PBEsol, and then, with r²SCAN, each defect's best at each charge that it held. A relaxation stops, often at its first step in the second functional, once it is predicted to gain under 4 meV more in the first or 8 meV in the second, and that gain is counted. One that runs out of steps may have up to 50 meV left. The size correction (after Kumagai and Oba) uses a static permittivity of 5.2 to 7.2 by axis.", "A limit is the Fermi level at which the first of these native defects costs nothing, and says nothing of whether a dopant dissolves or is shallow. The growth may be as rich in I as the element is at 0 K, and isn't limited by the hot gas.", "The remaining notes are on the crystal's structure and ground state.", "The gap in r²SCAN is typically 20 to 30% too narrow, by our tests."], "values": {"host_band_gap_eV": 3.93, "p_type_limit_above_valence_band_eV": 0.98, "n_type_limit_below_conduction_band_eV": -0.95, "growth_for_these_limits": "the best for each doping"}, "structure": {"cell": {"a": 9.347, "b": 13.526, "c": 11.18}, "sites": [["Mg", "8f", 0.2487, 0, 0], ["Mg", "8g", 0.25, 0.0657, 0.25], ["Mg", "8g", 0.25, 0.6452, 0.25], ["Mg", "8i", 0.2039, 0.25, 0.0252], ["B", "4e", 0, 0.25, 0.8463], ["B", "8h", 0, 0.0443, 0.6481], ["B", "8h", 0, 0.1138, 0.0994], ["N", "8i", 0.1425, 0.25, 0.8492], ["N", "16j", 0.1424, 0.0432, 0.65], ["N", "16j", 0.1431, 0.1152, 0.0972], ["I", "4e", 0, 0.25, 0.4031]], "relaxed_in": "r²SCAN", "starting_structure": "a measured one from the Crystallography Open Database"}, "ground_state": {"method": "r²SCAN", "program": "our DFT code", "energy_above_hull_meV_per_atom": 13, "magnetic_order": "none"}, "notes_on_the_results": {"notes": ["Aligned by the mean electrostatic potential, HSE06's valence-band top lies 0.57 eV below r²SCAN's, and its conduction-band bottom 0.19 eV above r²SCAN's, whose gap is 3.17 eV with the supercell's settings. These values leave out spin–orbit coupling, which hardly changes the ground state's gap. The chemical potentials are bounded by the crystal's competing phases, calculated in our DFT code with r²SCAN at 0 K, and by N₂ at 1000 K and 1 bar, with free energies from CODATA and the NIST-JANAF tables. Any lower form of its own formula is ignored. These energies put the crystal 13 meV per atom above its competing phases of other formulas, which is within the functional's error, so it is taken as level with them, which narrows the chemical potentials' range or fixes them.", "p-type limit: 0.98 eV, counted from the valence-band top into the gap. With the Fermi level there, interstitial Mg (2+) costs nothing. This is with chemical potentials, counted from the elements at 0 K, of −0.85 eV for Mg, −1.73 eV for B, −1.03 eV for N and −1.42 eV for I, in equilibrium with N₂ gas at 1000 K and 1 bar, solid BN from the Materials Project, solid MgI₂ from the Materials Project and solid Mg₃N₂ from the Materials Project.", "In that growth, with the Fermi level at the valence-band top, the formation energies, in the order in which the donors would pin it, are −1.96 eV for interstitial Mg (2+), −2.72 eV for the BN₂ vacancy (3+), −0.65 eV for the I vacancy (+), −1.81 eV for Mg on I (3+), −1.01 eV for the BN₂ vacancy (2+, spin 1/2), −0.97 eV for interstitial B (3+), −0.67 eV for Mg on N (3+), −0.29 eV for Mg on I (2+, spin 1/2), 0.26 eV for N on B (2+), 0.34 eV for B on Mg (+), 0.35 eV for the N vacancy (+), 0.79 eV for Mg on N (2+, spin 1/2), 1.59 eV for B on I (3+, spin 1/2), 1.25 eV for interstitial B (2+, spin 1/2), 1.75 eV for I on N (2+), 0.96 eV for interstitial Mg (+, spin 1/2), 0.97 eV for Mg on I (+), 2.16 eV for B on I (2+), 4.29 eV for interstitial N (3+), 3.43 eV for interstitial N (2+, spin 1/2), 1.96 eV for N on B (+, spin 1/2), 6.81 eV for N on Mg (3+), 6.88 eV for I on Mg (3+), 2.59 eV for interstitial I (+), 5.20 eV for I on B (2+), 2.97 eV for Mg on N (+), 6.03 eV for I on Mg (2+, spin 1/2), 3.03 eV for I on N (+, spin 1/2), 6.18 eV for N on Mg (2+, spin 1/2), 3.64 eV for interstitial N (+), 4.91 eV for B on I (+, spin 1/2), 4.97 eV for I on B (+, spin 1/2), 5.86 eV for I on Mg (+) and 6.28 eV for N on Mg (+). Where a defect costs more at a greater charge, by these energies it never takes that charge with the Fermi level in the gap. For a lower form of interstitial B (3+) and B on I (4+) there is only a rough estimate from PBEsol, by which each would pin the Fermi level later. Interstitial Mg (2+) has 3 N at 2.09 to 2.24 Å, 1 Mg at 2.46 Å, 2 B at 2.47 Å and 1 I at 2.63 Å.", "n-type limit: −0.95 eV, counted from the conduction-band bottom into the gap, and so inside the band. Only with the Fermi level there would the Mg vacancy (2−) cost nothing. This is with chemical potentials, counted from the elements at 0 K, of 0.00 eV for Mg, −0.45 eV for B, −2.30 eV for N and −1.84 eV for I, in equilibrium with elemental Mg, solid BN from the Materials Project, solid MgI₂ from the Materials Project and solid Mg₃N₂ from the Materials Project.", "In that growth, with the Fermi level at the conduction-band bottom, the formation energies, in the order in which the acceptors would pin it, are 1.90 eV for the Mg vacancy (2−), 3.69 eV for interstitial N (3−), 4.00 eV for I on Mg (3−), 3.07 eV for B on N (2−), 4.66 eV for Mg on I (3−), 3.14 eV for Mg on I (2−, spin 1/2), 3.19 eV for interstitial N (2−, spin 1/2), 1.75 eV for interstitial I (−), 1.77 eV for Mg on B (−), 1.83 eV for the I vacancy (−), 5.85 eV for Mg on N (3−), 6.30 eV for the B vacancy (3−), 8.60 eV for I on B (4−), 6.71 eV for B on I (3−, spin 1/2), 4.53 eV for Mg on N (2−, spin 1/2), 2.31 eV for the N vacancy (−), 2.33 eV for Mg on I (−), 4.95 eV for I on Mg (2−, spin 1/2), 7.74 eV for I on B (3−, spin 1/2), 5.16 eV for B on I (2−, spin 1), 5.16 eV for the B vacancy (2−, spin 1/2), 5.29 eV for N on I (2−), 8.01 eV for N on Mg (3−), 2.77 eV for B on N (−, spin 1/2), 6.31 eV for I on B (2−), 7.39 eV for N on Mg (2−, spin 1/2), 3.85 eV for interstitial N (−), 3.94 eV for the Mg vacancy (−, spin 1/2), 4.15 eV for Mg on N (−), 4.77 eV for B on I (−, spin 1/2), 4.86 eV for N on I (−, spin 1/2), 5.56 eV for I on Mg (−), 6.50 eV for I on B (−, spin 1/2) and 8.26 eV for N on Mg (−). Where a defect costs more at a greater charge, by these energies it never takes that charge with the Fermi level in the gap. Around the Mg vacancy (2−), its 3 nearest N (at first 2.06 Å away) move about 0.35 Å outwards.", "HSE06 often falls short in a gap this wide. DD-RSH-CAM, a hybrid whose exact exchange follows the crystal's screening in r²SCAN, puts the band edges 5.4 eV apart, by our DFT code and without spin–orbit coupling. With its edges in place of HSE06's, the same defects would give a p-type limit of 1.98 eV and an n-type limit of −0.52 eV. In our tests on four oxides and nitrides, published n-type limits lay within about 0.2 eV of DD-RSH-CAM's, and three p-type ones between the two hybrids'.", "The N vacancy (3+), the N vacancy (2+), I on B (4+), I on B (3+), Mg on N (5+) and Mg on N (4+) are left out, since each doesn't hold that charge here, and takes electrons from the valence band or from distant atoms. The N vacancy (3−), the N vacancy (2−), N on Mg (5−), N on Mg (4−) and B on I (4−) are left out, since each doesn't hold that charge here, and gives electrons to the conduction band or to distant atoms. Whether a defect holds a charge was tested only in PBEsol or r²SCAN, so a state that is left out might be held with the Fermi level between r²SCAN's band edge and HSE06's. The n-type limit lies beyond r²SCAN's own band edge, so such a state could pin the Fermi level sooner. A hole or an electron in a wide orbital that is made of a band's own states is taken to move with that band's edge from r²SCAN to HSE06. The formation energies above include that change, which is 0.37 eV for Mg on I (3−), 0.19 eV for Mg on I (2−, spin 1/2) and 0.19 eV for B on I (3−, spin 1/2). Far inside a band, a charge state that wasn't calculated can form first. So may one that the defect doesn't hold at the band's edge. Such a limit can therefore be too hopeful, by up to about 1 eV."]}, "run_times": {"this_property": ["Our DFT code, HSE06 single point (48 atoms, 2×2×2 k-mesh): 2.1 min on 16 vCPUs (Intel Xeon).", "Our DFT code, r²SCAN single point with band energies (48 atoms, 3×3×3 k-mesh, bands at 4 k-points): 8 s on 16 vCPUs (AMD EPYC).", "Our DFT code, r²SCAN DFPT Γ-point phonons, permittivity and Born charges with their ground state (48 atoms, 16 k-points, further k-points of its own for the field's response): 1.8 min on 16 vCPUs (AMD EPYC).", "pydefect, finite-size charge corrections, 289 runs: 2 to 7 s each on 4 vCPUs, summing to 14 min.", "Our DFT code, r²SCAN DFPT permittivity and Born charges with their ground state (48 atoms, 16 k-points, further k-points of its own for the field's response): 1.8 min on 16 vCPUs (Intel Xeon).", "Our DFT code, RPA@r²SCAN dielectric matrix at one q-point with its ground state (48 atoms, 1 k-point, 2,948 empty bands, 100 eV screening cutoff): 2.1 min on 16 vCPUs (AMD EPYC).", "Our DFT code, DD-RSH-CAM single point (48 atoms, 2×2×2 k-mesh): 5.3 min on 16 vCPUs (Intel Xeon).", "Its runs, timed or not, include those on the perfect crystal, and any on an element, but not those behind its hull of competing phases."]}}